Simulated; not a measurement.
{"material": "Pm-3m SrTiO₃(110), distorted by relaxation, on P4₂/mnm IrO₂(100)", "what": "A dielectric film's permittivity, and the inverse capacitance of its ideal interface, calculated in r²SCAN+rVV10", "check_against_measurements": "The interface capacitance from this method failed its check against measurements, so it is only an ideal, abrupt interface's and shouldn't be taken for a real device's. On six measured capacitors it did worse than guessing, being about 60 m²/F too low for two of amorphous Al₂O₃, for which sapphire stood in, and from 7 too low to 9 too high for the others. The permittivities were far better than guessing, but also missed the bars that were set beforehand: the static one through a few crystals with soft modes, and the electronic one narrowly.", "cell": {"method": "Both lattices are from r²SCAN+rVV10 in VASP, and the electrode is strained to fit the film. This is the pair's smallest fit, whose faces needn't be those that would grow. The learned potential PET-MAD, with D3's dispersion, relaxed 32 placings and chose the endings and how the two lie. r²SCAN+rVV10 in our DFT code then relaxed the stack to 0.01 eV/Å, within any symmetry that it nearly had, and with the electrode's last 3 Å held where that potential left it. The DFT runs have no spin. It wasn't searched for unstable modes, and nothing tests whether the two would react.", "film": {"bulk_lattice_lengths_A": [3.902, 3.902, 3.902], "atoms": 80, "thickness_between_outer_atoms_A": 21.7, "plane_at_the_interface_before_relaxing": "2 O"}, "electrode": {"bulk_lattice_lengths_A": [4.47, 4.47, 3.159], "atoms": 54, "thickness_between_outer_atoms_A": 13.2, "plane_at_the_interface_before_relaxing": "3 O", "strain_in_the_plane": "+0.9% and +0.8%"}, "shortest_distance_across": "1.84 Å, from the electrode's O to the film's Ti"}, "warnings": ["Some of these results are doubtful; see the notes after them."], "definitions": "The permittivity is along the film's normal. For a film of thickness t, 1/C per area is t/(ε ε₀) plus this one interface's inverse capacitance, and a capacitor's other interface adds its own. t counts from where the film would begin if all its atoms had the density of its middle, and each Å by which that plane is moved into the film adds 11.29/ε m²/F. A negative value only means that the film acts thinner than t. The added oxide thickness is the same quantity in Å of SiO₂. The electrode's imperfect screening is included. A small part of that, the Fermi level's rise within its bands, was worked out from its levels outside the program. Here t counts from 0.27 Å above the electrode's highest atom. Our DFT code's own output counts t from the input's dielectric_boundary, midway between the two sides, and lacks that small part, so it prints another value.", "with_relaxed_ions": {"method": "r²SCAN+rVV10, on 5×4 k-points with 0.15 eV of Gaussian smearing. A charged sheet over the film draws in 3×10¹² electrons per cm², and the values come from a straight line through the potential's change in the film. The ions relax in its field, at 0 K, with the film free along its normal and in shear but clamped in its plane. Constant forces cancel those that the first relaxation left.", "program": "Our DFT code (PAW, 500 eV)", "known_error": "The permittivity was a median of 4% from measurements at room temperature, on 39 crystals, but four of the five measured above 30 came out 18 to 110% too high. The inverse capacitance failed its check, and in trials on about 40 stacks a thicker film, a tighter relaxation or an electrode's finer k-mesh moved it by up to 0.8 m²/F, but for one that then fell into another structure.", "warnings": ["Some of these results are doubtful; see the notes after them."], "why_null": "The film is too thin or uneven for one permittivity, which varies by 18% in its middle. The bulk crystal is unstable at 0 K in this functional, so the static permittivity depends on how the film has distorted.", "errors_from_the_lines_bend_and_any_leak_alone": {"permittivity": 30.0, "inverse_capacitance_m2_per_F": 0.1}, "static_permittivity": null, "inverse_interface_capacitance_m2_per_F": 2.1, "added_oxide_thickness_A": 0.7, "notes_on_the_results": {"warnings": ["The gate stack's results may be inaccurate because the permittivity varies by 18.2% near the middle of the film. Use a thicker film of one material.", "So high a permittivity rests on a soft mode, and is very sensitive to the lattice and the temperature."]}}, "with_frozen_ions": {"method": "r²SCAN+rVV10, on 5×4 k-points with 0.15 eV of Gaussian smearing. A charged sheet over the film draws in 3×10¹² electrons per cm², and the values come from a straight line through the potential's change in the film. The ions are frozen.", "program": "Our DFT code (PAW, 500 eV)", "known_error": "The permittivity was 5% too high on average, against 36 measured crystals. This inverse capacitance wasn't compared with measurements. A k-mesh twice as fine moved it by up to 0.3 m²/F on ten electrodes. VASP repeated it within 0.5 on five of the six stacks that had a value in both codes.", "errors_from_the_lines_bend_and_any_leak_alone": {"permittivity": 0.03, "inverse_capacitance_m2_per_F": 0.1}, "electronic_permittivity": 5.51, "inverse_interface_capacitance_m2_per_F": 2.7, "added_oxide_thickness_A": 0.9}, "bulk_crystal": {"method": "The dielectric response of the film's bulk crystal in r²SCAN+rVV10, along the film's normal, at 0 K and in a fixed cell", "program": "our DFT code", "known_error": "Against measurements, the electronic value was 5% too high on average (41 crystals). The static one was a median of 5% off (43), but up to 60% too high where a mode is soft, and over three times too high in rutile.", "why_null": "The crystal has an unstable mode at 0 K, and so no static permittivity.", "pressure_at_this_lattice_GPa": -0.8, "static_permittivity": null, "electronic_permittivity": 5.65}, "structure": {"about": "As relaxed above. The first 80 atoms are the film's.", "cell_in_the_plane_A": [[0.0, 5.518], [-7.804, 0.0]], "symbols": "O Sr Ti O O O Sr Ti O O O Sr Ti O O O Sr Ti O O O Sr Ti O O O Sr Ti O O O Sr Ti O O O Sr Ti O O O Sr Ti O O O Sr Ti O O O Sr Ti O O O Sr Ti O O O Sr Ti O O O Sr Ti O O O Sr Ti O O O Sr Ti O O O Ir O O Ir O O Ir O O Ir O O Ir O O Ir O O Ir O O Ir O O Ir O O Ir O O Ir O O Ir O O Ir O O Ir O O Ir O O Ir O O Ir O O Ir O", "positions_A": "-1.93 1.54 41.16; -3.87 2.71 40.13; -1.91 0.14 40.11; -3.87 5.26 40.20; -1.91 3.82 38.91; -1.88 1.06 38.56; -3.87 -0.06 37.33; -1.92 2.75 37.39; -3.87 2.60 37.43; -1.96 1.34 35.89; -1.97 4.10 36.09; -3.87 2.72 34.62; -1.92 -0.02 34.60; -3.87 -0.13 34.54; -1.87 3.96 33.27; -1.86 1.20 33.18; -3.87 -0.06 31.84; -1.93 2.71 31.85; -3.87 2.63 31.94; -1.99 1.26 30.46; -1.98 4.02 30.48; -3.88 2.70 29.08; -1.93 -0.04 29.09; -3.87 -0.15 28.99; -1.84 4.04 27.68; -1.85 1.28 27.74; -3.88 -0.08 26.33; -1.92 2.71 26.33; -3.87 2.65 26.43; -2.01 1.16 25.03; -1.96 3.90 24.88; -3.84 2.71 23.68; -1.91 -0.01 23.56; -3.89 5.34 23.49; -1.74 4.05 21.93; -1.76 1.24 22.30; -3.91 0.25 21.09; -2.42 3.44 20.30; -3.83 2.55 21.30; -1.96 5.07 19.50; -5.82 1.54 41.15; -7.77 2.70 40.13; -5.83 0.14 40.11; -7.77 5.24 40.25; -5.84 3.82 38.91; -5.86 1.06 38.55; -7.77 -0.08 37.32; -5.82 2.75 37.39; 0.03 2.63 37.33; -5.79 1.34 35.88; -5.77 4.10 36.09; 0.03 2.70 34.61; -5.82 -0.02 34.60; 0.03 -0.15 34.68; -5.87 3.96 33.28; -5.88 1.19 33.16; 0.03 -0.08 31.84; -5.82 2.71 31.85; 0.03 2.63 31.76; -5.75 1.27 30.45; -5.76 4.03 30.48; 0.02 2.70 29.09; -5.83 -0.03 29.09; 0.03 -0.12 29.19; -5.91 4.03 27.68; -5.88 1.27 27.72; 0.02 -0.06 26.34; -5.84 2.73 26.32; 0.04 2.60 26.23; -5.74 1.20 24.99; -5.77 3.94 24.87; -0.01 2.76 23.53; -5.87 0.03 23.57; -7.76 5.36 23.73; -6.04 4.17 21.92; -5.95 1.38 22.24; -0.02 0.16 20.84; -5.57 2.96 20.63; -6.68 1.85 19.66; -4.22 3.75 19.48; -1.45 5.11 6.00; -2.44 3.75 7.00; -0.61 3.93 7.85; -3.23 4.87 8.34; -2.41 0.96 9.21; -1.60 2.57 10.08; -1.60 5.32 10.57; -2.41 3.72 11.43; -0.62 3.94 12.28; -3.22 4.86 12.78; -2.41 0.95 13.64; -1.59 2.56 14.50; -1.59 5.32 14.99; -2.39 3.71 15.84; -0.61 3.92 16.74; -3.25 4.90 17.09; -2.43 0.87 18.06; -1.47 2.33 19.18; -4.05 3.27 6.00; -5.04 1.91 7.00; -3.22 2.09 7.85; -5.83 3.03 8.34; -5.02 4.64 9.21; -4.20 0.73 10.08; -4.20 3.48 10.57; -5.01 1.88 11.43; -3.22 2.11 12.29; -5.82 3.03 12.78; -5.01 4.64 13.64; -4.20 0.74 14.49; -4.19 3.48 14.99; -5.01 1.89 15.85; -3.18 2.11 16.71; -5.81 3.04 17.20; -5.02 4.69 17.98; -4.26 0.80 18.76; -6.65 1.43 6.00; -7.64 0.07 7.00; -5.82 0.25 7.85; -0.63 1.19 8.34; -7.62 2.80 9.21; -6.80 4.40 10.08; -6.80 1.65 10.57; -7.61 0.04 11.43; -5.82 0.27 12.28; -0.62 1.18 12.78; -7.61 2.80 13.64; -6.81 4.42 14.49; -6.81 1.66 15.00; -7.63 0.04 15.86; -5.85 0.28 16.65; -0.58 1.12 17.28; -7.54 2.75 18.12; -6.66 4.30 19.11"}, "notes_on_the_results": {"warnings": ["In the film's middle, bonds have changed by 0.07 Å rms and the spacing by −0.1%. So it is no longer quite the named crystal.", "At the interface, 2 O of the film's atoms lost at least half of their bonds within it."]}, "run_times": ["structure search with the learned potential PET-MAD and D3 (134 atoms): 565 s on 16 vCPUs (AMD EPYC).", "r²SCAN+rVV10 relaxation of the stack in our DFT code (134 atoms): 1,145 s on 16 vCPUs (AMD EPYC).", "r²SCAN+rVV10 gating of the stack with frozen ions in our DFT code (134 atoms): 1,138 s on 16 vCPUs (AMD EPYC).", "r²SCAN+rVV10 gating of the stack with relaxed ions in our DFT code (134 atoms): 11,565 s on 32 vCPUs (AMD EPYC).", "r²SCAN+rVV10 dielectric response of the bulk crystal in our DFT code (5 atoms): 20 s on 16 vCPUs (AMD EPYC)."]}